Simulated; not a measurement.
{"formula": "BaCu", "space_group": "P6_3/mmc", "property": "electric field gradients and quadrupole couplings", "method": {"name": "r²SCAN+rVV10", "program": "dft", "known_error": "In our tests on 74 crystals, 83 quadrupole couplings of various elements lay typically 10% from the measured ones, and within 25% four times in five, though small ones can be far off."}, "notes": ["The gradients are for atoms at rest. Vzz is the tensor's principal value of largest size. A coupling is the size of eQVzz/h, for the isotope's tabulated quadrupole moment Q (Stone, IAEA, INDC(NDS)-0833, 2021). A site's number counts its element's sites in the structure's order."], "caution": "Some of these results are doubtful; see the notes after them.", "values": {"sites": {"Ba": {"Vzz_1e21_V_per_m2": -2.85, "asymmetry": 0.0, "isotope": "137Ba", "quadrupole_coupling_size_MHz": 16.3, "highest_NQR_line_MHz": 8.14}, "Cu1": {"Vzz_1e21_V_per_m2": 5.46, "asymmetry": 0.0, "Vzz_axis": "along c", "isotope": "63Cu", "quadrupole_coupling_size_MHz": 29.0, "highest_NQR_line_MHz": 14.5}, "Cu2": {"Vzz_1e21_V_per_m2": 5.4, "asymmetry": 0.0, "Vzz_axis": "along c", "isotope": "63Cu", "quadrupole_coupling_size_MHz": 28.7, "highest_NQR_line_MHz": 14.4}}}, "structure": {"cell": {"a": 4.425, "c": 16.42}, "sites": [["Ba", "4f", "1/3", "2/3", 0.6247], ["Cu", "2b", 0, 0, 0.25], ["Cu", "2c", "1/3", "2/3", 0.25]], "relaxed_in": "r²SCAN+rVV10", "starting_structure": "a calculated one from the Materials Project"}, "ground_state": {"method": "r²SCAN+rVV10", "program": "dft", "energy_above_hull_meV_per_atom": 0, "magnetic_order": "none"}, "notes_on_the_results": {"notes": ["By Löwdin's projections, Cu1's d orbitals hold 9.78 electrons, and dxy + dx²−y² − (dxz + dyz)/2 − dz² is 0.00, with z along the axis of Vzz; Cu2's d orbitals hold 9.78 electrons, and dxy + dx²−y² − (dxz + dyz)/2 − dz² is +0.01, with z along the axis of Vzz. These counts move charge from anions to cations, so they compare only between sites with like neighbours, and to about 0.03 electron. A positive imbalance makes Vzz more positive, but uneven p orbitals, which aren't counted, often outweigh it.", "At Ba, a coarser mesh of k-points may change the gradient by up to a quarter, or by 0.04 × 10²¹ V/m² where it is small.", "The remaining notes are on the crystal's structure and ground state.", "Learned potentials relaxed some other structures of this formula and put them higher, and DFT didn't calculate them, so one may still be lower."]}, "run_times": {"this_property": ["r²SCAN+rVV10 single point with electric field gradients, 2 runs (8 atoms): 9 s (900 k-points) and 24 s (1,805 k-points) on 16 vCPUs.", "r²SCAN+rVV10 single point (8 atoms, 363 k-points): 15 s on 4 vCPUs (AMD EPYC).", "Together these used 9.8 vCPU-minutes."]}}